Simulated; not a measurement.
{"defect": "a vacancy of N", "place": "3.2 Å into the Al₀.₂₅Ga₀.₇₅N from interface 2, the N face, (000-1), of Al₀.₂₅Ga₀.₇₅N under SiO₂", "stack": "SiO₂ on the polar faces of Al₀.₂₅Ga₀.₇₅N", "series": ["the N vacancy in a stack of SiO₂ on the polar faces of Al₀.₂₅Ga₀.₇₅N, by its depth at interface 2, the N face, (000-1), of Al₀.₂₅Ga₀.₇₅N under SiO₂"], "model": "The clean cell has 266 atoms and is 11.5 × 11.5 Å in the plane. It repeats 12 Å of Al₀.₂₅Ga₀.₇₅N and 13 Å of amorphous SiO₂, with no vacuum. In the plane the Al₀.₂₅Ga₀.₇₅N has r²SCAN's lattice constant of GaN (a = 3.184 Å). About a quarter of each plane's cations are Al, at random, but its band edges are an ordered alloy's. The film is one small, fully bonded network of about 2.3 g/cm³, which stands in for the glass. Interface 1 has nine Ga–O and three Al–O bonds to the film. Interface 2 has seven N–Si and four N–Ga bonds to the film, with four Ga atoms in the film beside it. Both faces' bonding was chosen by counting electrons, to fill every bond and to offset the crystal's polarisation. The cell has one threefold Al atom and three threefold O atoms. The cell began with the bonds of a model of SiO₂ on the polar faces of GaN. That is one of 48 networks that were annealed by switching bonds under a model of springs, with six H atoms on chosen sorts of site. The learned potential PET-MAD relaxed the lowest, and r²SCAN chose among eight for a low energy, a clean gap, a small field in the channel and a usual density. The cell was aged until 47 anneals and pushes with PET-MAD proposed nothing that r²SCAN put 0.01 eV lower. r²SCAN then relaxed its atoms and its period. A real interface has many local structures, and this is only one.", "method": "Plane-wave PAW DFT in our DFT code, with waves that fade out about a cutoff of 510 eV and end at 561, the one k-point (¼, ¼, ¼) and 0.01 eV of Gaussian smearing. The meta-GGA r²SCAN and the screened hybrid HSE06 each relaxed all the atoms, at a fixed lattice. The learned potential PET-MAD, which knows no charge, relaxed 86 starts near this site and proposed 30 forms. Rough neutral single points, and then the relaxed states' orbitals, suggested which charges could be stable with the Fermi level between about -0.2 and 4.0 eV on HSE06's scale below. No charge past ±4 was tried, nor past ±2 in a cell that differs from the clean one only by an O atom or an added H. r²SCAN relaxed the likeliest forms, and some that were built by rule, with the charge +3, +2, +1, 0, −1, −2, −3 or −4. In each charge that it held, it also relaxed any new form among the lowest two that another learned potential found from those forms and 32 or more distortions. That search had two rounds, whose starts and forms are counted together, repeats included. The second had more and other distortions, and handed up to twice as many forms to r²SCAN. In the end each charge's Gaussian was moved across the layers from the defect's centre, by its fitted dipole over that charge and by 4 Å at most. The dipole was fitted again there, and that correction is the one used unless it gave a lower energy. The forms were then ranked again. HSE06 relaxed the lowest of them and further starts, with the charge +3, +2, +1, 0, −1 or −2. Each charge's lowest state was then solved again, in every functional, with a free spin and a search for lower electronic states. A charge counts only if it stays at the defect. Its periodic images are removed by this study's own solution of Komsa and Pasquarello's model, with a Gaussian charge and a fitted dipole between layers of calculated permittivity, lined up at the far atoms. As a check, HSE06 relaxed each state again in a cell of twice the area, without that search. A layer's band edges are calculated apart, in the same functional on a k-mesh, and lined up by the potential at its inner atoms. They are the bulk material's, and lack a thin layer's confinement, though a monolayer's are those of the lone sheet. A crystal's have r²SCAN's shift from spin–orbit coupling, which nothing else has, and a glass's lie in the tails of its bands. No energy has vibrations or temperature.", "known_errors": "Against 10 measured levels of dangling bonds at Si and SiC under SiO₂, HSE06 was 0.58 eV off on average (28% of the gap). That failed our check, as it did no better between like cases than predicting no change. On Si its +1/0 levels were on average 0.31 eV too low (28%), and its 0/−1 levels 0.13 eV too high (12%). On SiC those of a C adatom over a second-layer C, which may not be the measured centre, were 2.01 eV too high (62%). On the hollow site, which was tried afterwards, its +1/0 level was 0.43 eV too low (13%), and its 0/−1 level 0.92 eV too high (28%). Against 46 measured levels of main-group defects in bulk crystals, placed in the middle of such stacks' channels, HSE06 gave a value for 43, and was 0.13 eV off on average (7% of the gap). That missed our marks, but beat predicting no change between like cases. Against 24 measured levels of transition metals placed likewise, HSE06 was 0.18 eV off on average (13% of the gap). That passed our check. Against 9 measured levels in insulators, which are less surely assigned, HSE06 gave a value for 7, and was 0.54 eV off on average (8% of the insulator's calculated gap), mostly too low. That missed our marks, but beat predicting no change between like cases. Against 36 measured valence offsets at insulators, HSE06 was 0.73 eV off on average (36% of their size), mostly too low. That missed our marks, but beat predicting no change between like cases. HSE06's isotropic hyperfine couplings were a median of 22% from 9 measured ones. That missed our marks, but beat predicting no change between like cases. This stack's HSE06 barrier for holes from Al₀.₂₅Ga₀.₇₅N into amorphous SiO₂, at its (0001) face, is 2.27 eV (70%) under one laboratory's measurement. A 4×4 k-mesh moved r²SCAN's formation energies of seven defects by up to 0.03 eV (about 1%) in a stack on Si that is 12 Å wide, and a Si vacancy's by 0.18 eV (about 5%) in one of 11 Å. The search for forms had one round unless the method says two, and it can miss a lower one, above all in a glass. After one round, a harder search put some charge over 0.1 eV lower in r²SCAN in 18 of 70 random defects, by 0.55 eV on average (19% of those formation energies) and up to 1.3. After two, a third round did so in 8 of 50 others, by 0.47 eV on average (23% of those formation energies) and up to 1.0. A state with fewer than two unpaired electrons had our DFT code's light search for lower electronic states, and its standard one lowered none of 180 such states. In 139 defects, VASP's r²SCAN levels on the same structures differed by 0.02 eV on average (0.8% of the first layer's HSE06 gap).", "notes": ["In HSE06 these atoms have left their sites in the clean stack, by up to 1.5 Å: in charge +3, +2, +1 and 0, O170. The energies and levels of such a charge include that rearrangement.", "In HSE06's charge +3, +2, +1 and 0 the stack has rebonded well beyond the defect, and an atom over 5 Å away has moved by over 1 Å. Its energy and levels include that rearrangement.", "A cell of twice the area moves HSE06's energy of charge +3 by -0.16 eV, +2 by -0.30 eV, +1 by -0.40 eV and 0 by -0.36 eV, so the values aren't converged to better than that."], "conventions": "Edges, levels and orbitals count from each functional's own valence edge of Al₀.₂₅Ga₀.₇₅N, where that layer comes nearest to the defect. A formation energy has the Fermi level there, and exchanges atoms with N₂ molecules. Atoms keep their numbers in the clean stack. The near atoms' places count from the defect's centre, with z across the layers. Each is at its periodic image nearest that, so a bond may cross the cell's edge. An IAO charge is an atom's charge in our DFT code's intrinsic atomic orbitals. A distortion includes any shift of whole layers against each other, which so small a cell can exaggerate.", "the_site_in_the_clean_stack_in_HSE06": {"atoms": [{"atom": "N39", "bonds_angstrom": ["Al 1.903", "Al 1.918", "Ga 1.979", "Ga 2.002"], "bond_angles_degrees": [107.8, 108.3, 108.7, 110.3, 110.4, 111.2], "iao_charge": -0.95}], "distances_between_its_neighbours_angstrom": [3.14, 3.15, 3.15, 3.21, 3.24, 3.24]}, "band_edges_eV": {"HSE06": {"Al₀.₂₅Ga₀.₇₅N": {"valence": 0.0, "conduction": 3.72}, "amorphous SiO₂": {"valence": -0.92, "conduction": 6.55}}, "HISS": {"Al₀.₂₅Ga₀.₇₅N": {"valence": 0.0, "conduction": 4.6}, "amorphous SiO₂": {"valence": -1.12, "conduction": 7.42}}, "TASK": {"Al₀.₂₅Ga₀.₇₅N": {"valence": 0.0, "conduction": 3.68}, "amorphous SiO₂": {"valence": -0.76, "conduction": 7.74}}, "r²SCAN": {"Al₀.₂₅Ga₀.₇₅N": {"valence": 0.0, "conduction": 2.9}, "amorphous SiO₂": {"valence": -0.62, "conduction": 5.74}}, "G₀W₀ from HSE06, in the bulk crystal, on HSE06's scale, with no like correction to the defect's levels": {"known_error": "G₀W₀'s edges aren't shown to be better than the hybrids'. It has no vertex terms or vibrations, its gap of Si is 1.41 eV, or 26% over the 1.12 measured at room temperature, and a start from r²SCAN made seven crystals' gaps 6 to 15% narrower.", "Al₀.₂₅Ga₀.₇₅N": {"valence": -0.83, "conduction": 3.65}}}, "lowest held charges as the Fermi level rises through the gap of Al₀.₂₅Ga₀.₇₅N": {"HSE06": ["+3", "+2", "+1", "0", "−1"], "HISS": ["+3", "+2", "+1", "0", "−1"], "TASK": ["+3", "+1", "0", "−1"], "r²SCAN": ["+3", "+2", "+1", "0"]}, "charge_transition_levels": [{"charges": "+3/+2", "eV": {"HSE06": 1.23, "HISS": 1.61, "TASK": 0.79, "r²SCAN": 0.65}, "against Al₀.₂₅Ga₀.₇₅N": {"in the gap": ["HSE06", "HISS", "TASK", "r²SCAN"]}, "in_HSE06": {"both_charges_can_be_the_lowest": true, "mass_weighted_distortion_angstrom_root_u": 3.4, "from the edges of Al₀.₂₅Ga₀.₇₅N, eV": {"over_valence": 1.23, "under_conduction": 2.49}, "from the edges of amorphous SiO₂, eV": {"over_valence": 2.15, "under_conduction": 5.32}, "at the fixed atoms of charge +3": {"vertical_level_eV": 2.31, "relaxation_energy_eV": 1.08}, "at the fixed atoms of charge +2": {"vertical_level_eV": 0.23, "relaxation_energy_eV": 1.0}, "eV in a cell of twice the area": 1.09}}, {"charges": "+2/+1", "eV": {"HSE06": 1.28, "HISS": 1.7, "TASK": 0.79, "r²SCAN": 0.78}, "against Al₀.₂₅Ga₀.₇₅N": {"in the gap": ["HSE06", "HISS", "TASK", "r²SCAN"]}, "in_HSE06": {"both_charges_can_be_the_lowest": true, "mass_weighted_distortion_angstrom_root_u": 3.2, "note": "The two charges differ in their bonds, so the distortion and any relaxation energy include that rebonding, which may have a barrier.", "from the edges of Al₀.₂₅Ga₀.₇₅N, eV": {"over_valence": 1.28, "under_conduction": 2.44}, "from the edges of amorphous SiO₂, eV": {"over_valence": 2.2, "under_conduction": 5.28}, "at the fixed atoms of charge +2": {"vertical_level_eV": 2.32, "relaxation_energy_eV": 1.04}, "at the fixed atoms of charge +1": {"vertical_level_eV": 0.29, "relaxation_energy_eV": 0.98}, "eV in a cell of twice the area": 1.18}}, {"charges": "+1/0", "eV": {"HSE06": 3.44, "HISS": 3.91, "TASK": 3.09, "r²SCAN": 2.81}, "against Al₀.₂₅Ga₀.₇₅N": {"in the gap": ["HSE06", "HISS", "TASK", "r²SCAN"]}, "in_HSE06": {"both_charges_can_be_the_lowest": true, "mass_weighted_distortion_angstrom_root_u": 5.3, "from the edges of Al₀.₂₅Ga₀.₇₅N, eV": {"over_valence": 3.44, "under_conduction": 0.28}, "from the edges of amorphous SiO₂, eV": {"over_valence": 4.36, "under_conduction": 3.11}, "at the fixed atoms of charge 0": {"vertical_level_eV": 2.63}, "eV in a cell of twice the area": 3.47}}, {"charges": "0/−1", "eV": {"HSE06": 3.66, "HISS": 4.29, "TASK": 3.28, "r²SCAN": 2.97}, "against Al₀.₂₅Ga₀.₇₅N": {"in the gap": ["HSE06", "HISS", "TASK"], "over the conduction edge": ["r²SCAN"]}, "in_HSE06": {"both_charges_can_be_the_lowest": true, "mass_weighted_distortion_angstrom_root_u": 15.5, "note": "The two charges differ in their bonds, so the distortion and any relaxation energy include that rebonding, which may have a barrier.", "from the edges of Al₀.₂₅Ga₀.₇₅N, eV": {"over_valence": 3.66, "under_conduction": 0.06}, "from the edges of amorphous SiO₂, eV": {"over_valence": 4.58, "under_conduction": 2.89}, "at the fixed atoms of charge 0": {"vertical_level_eV": 4.57, "relaxation_energy_eV": 0.9}, "at the fixed atoms of charge −1": {"vertical_level_eV": 2.57, "relaxation_energy_eV": 1.1}, "eV in a cell of twice the area": 4.04}}], "U = E(q+1) + E(q−1) − 2E(q), in eV, by q": {"+2": {"HSE06": 0.04, "HISS": 0.09, "TASK": 0.0, "r²SCAN": 0.13}, "+1": {"HSE06": 2.17, "HISS": 2.22, "TASK": 2.3, "r²SCAN": 2.03}, "0": {"HSE06": 0.22, "HISS": 0.38, "TASK": 0.19, "r²SCAN": 0.16}}, "charge_states": [{"charge": "+3", "formation_energy_eV": {"HSE06": -1.49, "HISS": -2.35, "r²SCAN": 0.51}, "in_HSE06": {"net_spin_moment_mu_B": 0, "atoms": [{"atom": "Al51", "bonds_angstrom": {"N37": 1.863, "N36": 1.876, "N66": 1.944, "N6": 2.051}, "bond_angles_degrees": [83.8, 86.6, 102.4, 107.0, 127.5, 155.8], "iao_charge": 1.07, "iao_charge_in_the_clean_stack": 1.06}, {"atom": "Al56", "bonds_angstrom": {"N71": 1.808, "N42": 1.827, "N38": 1.83}, "bond_angles_degrees": [118.3, 119.5, 119.6], "iao_charge": 1.12, "iao_charge_in_the_clean_stack": 1.07}, {"atom": "Ga57", "bonds_angstrom": {"N32": 1.857, "N72": 1.863, "N34": 1.866}, "bond_angles_degrees": [115.9, 118.9, 120.5], "iao_charge": 0.88, "iao_charge_in_the_clean_stack": 0.84}, {"atom": "Ga24", "bonds_angstrom": {"N6": 1.865, "N12": 1.908, "N11": 1.966}, "bond_angles_degrees": [115.3, 117.7, 119.6], "iao_charge": 0.92, "iao_charge_in_the_clean_stack": 0.83}, {"atom": "N6", "bonds_angstrom": {"Ga24": 1.865, "Al22": 1.918, "Ga21": 1.994, "Al51": 2.051}, "bond_angles_degrees": [88.1, 90.0, 107.1, 110.6, 114.4, 141.4], "iao_charge": -0.94, "iao_charge_in_the_clean_stack": -0.93}, {"atom": "Si179", "bonds_angstrom": {"O164": 1.589, "O249": 1.589, "O216": 1.632, "O246": 1.69}, "bond_angles_degrees": [101.0, 104.2, 107.1, 108.1, 114.1, 120.4], "iao_charge": 1.79, "iao_charge_in_the_clean_stack": 1.71}, {"atom": "Ga169", "bonds_angstrom": {"O172": 1.799, "O171": 1.847, "N8": 1.974, "O251": 2.244}, "bond_angles_degrees": [75.1, 89.9, 101.0, 112.0, 121.3, 147.0], "iao_charge": 1.2, "iao_charge_in_the_clean_stack": 1.15}, {"atom": "O170", "bonds_angstrom": {"Si209": 1.631, "Si206": 1.689}, "bond_angles_degrees": [117.0], "iao_charge": -0.85, "iao_charge_in_the_clean_stack": -0.88}], "distances_across_the_defect_angstrom": {"Al51–Ga24": 3.7, "Al51–Ga57": 3.72, "Al51–Al56": 3.79, "Al56–Ga57": 3.9, "Al56–Ga24": 4.04, "Ga57–Ga24": 4.07}, "new_bonds_angstrom": {"N6–Al51": 2.05, "Ga169–O251": 2.24, "O170–Si206": 1.69, "Si179–O246": 1.69}, "broken_bonds_angstrom": {"N6–Si179": 3.75, "Ga169–O170": 2.38, "Si206–O246": 2.78}, "largest_move_of_a_host_atom_angstrom": {"within 5 Å": 1.39, "beyond": 1.49}, "localised_orbitals": [{"eV": 2.1, "spin": "both", "filling": 0.0, "share_on_the_near_atoms": 0.82, "largest_shares": {"Ga57": 0.2, "Al56": 0.16, "Al51": 0.1, "N6": 0.07}}, {"eV": 4.14, "spin": "both", "filling": 0.0, "share_on_the_near_atoms": 0.54, "largest_shares": {"Al56": 0.13, "Ga57": 0.1, "N32": 0.05, "N38": 0.04}}], "included_correction_for_periodic_images_eV": 1.0, "near_atoms_angstrom": {"N6": [-1.48, -0.32, -1.38], "Al51": [-1.98, -0.5, 0.6], "Al56": [1.65, -1.54, 0.86], "Ga57": [0.56, 2.2, 0.89], "Ga24": [-0.01, -0.01, -2.49], "N66": [-1.68, -0.45, 2.52], "N71": [1.32, -1.19, 2.61], "N42": [3.07, -0.74, 0.04], "N38": [0.92, -3.03, 0.08], "N32": [-0.83, 3.11, 0.07], "N36": [-2.21, -2.33, 0.27], "N34": [2.23, 2.33, 0.05], "Al84": [0.03, 0.04, 3.25], "N11": [1.42, -1.35, -2.61], "N37": [-3.17, 0.88, 0.21], "N72": [0.5, 1.81, 2.71], "N12": [0.55, 1.8, -2.72], "Ga21": [-2.17, -2.17, -1.65], "Al22": [-2.95, 0.88, -1.65], "O246": [-1.29, -1.29, -3.97], "Si206": [1.44, -1.55, -4.39], "O216": [-2.34, 1.03, -4.28], "Si209": [-1.0, -2.94, -4.07], "N8": [2.17, -4.29, -2.51], "Si179": [-2.25, -0.41, -5.04], "O170": [0.49, -2.9, -4.73], "O251": [2.74, -2.47, -4.81], "O164": [-3.63, -1.2, -5.09], "O249": [-1.41, -0.18, -6.37], "Ga169": [2.13, -4.6, -4.46], "O171": [0.56, 5.49, -4.91], "O172": [3.89, -4.67, -4.83]}}, "change of HSE06's formation energy in a cell of twice the area, eV": -0.16, "higher_forms_without_the_electronic_search": {"r²SCAN": [{"eV_higher": 0.75, "net_spin_moment_mu_B": 0, "new_bonds_angstrom": {"Ga157–O217": 2.18}, "broken_bonds_angstrom": {"N12–Ga157": 4.45}}, {"eV_higher": 0.95, "net_spin_moment_mu_B": 0, "new_bonds_angstrom": {"Ga24–O160": 2.21}, "broken_bonds_angstrom": {"N12–Ga157": 3.95}}, {"eV_higher": 1.22, "net_spin_moment_mu_B": 0, "new_bonds_angstrom": {"Ga24–O160": 2.03}}]}}, {"charge": "+2", "formation_energy_eV": {"HSE06": -0.26, "HISS": -0.75, "r²SCAN": 1.16}, "in_HSE06": {"net_spin_moment_mu_B": 1, "atoms": [{"atom": "Al51", "bonds_angstrom": {"N37": 1.88, "N36": 1.896, "N66": 1.974, "N6": 2.07}, "bond_angles_degrees": [82.8, 85.6, 100.8, 105.2, 123.7, 163.8], "iao_charge": 1.02, "iao_charge_in_the_clean_stack": 1.06}, {"atom": "Al56", "bonds_angstrom": {"N71": 1.838, "N42": 1.86, "N38": 1.871}, "bond_angles_degrees": [113.5, 114.8, 116.6], "iao_charge": 0.98, "iao_charge_in_the_clean_stack": 1.07}, {"atom": "Ga57", "bonds_angstrom": {"N72": 1.91, "N32": 1.913, "N34": 1.913}, "bond_angles_degrees": [109.5, 113.9, 114.1], "iao_charge": 0.69, "iao_charge_in_the_clean_stack": 0.84}, {"atom": "Ga24", "bonds_angstrom": {"N6": 1.847, "N12": 1.901, "N11": 1.96}, "bond_angles_degrees": [115.6, 120.3, 121.2], "iao_charge": 0.91, "iao_charge_in_the_clean_stack": 0.83}, {"atom": "N6", "bonds_angstrom": {"Ga24": 1.847, "Al22": 1.887, "Ga21": 1.957, "Al51": 2.07}, "bond_angles_degrees": [89.3, 90.9, 110.0, 114.0, 117.0, 131.1], "iao_charge": -0.95, "iao_charge_in_the_clean_stack": -0.93}, {"atom": "Si179", "bonds_angstrom": {"O164": 1.592, "O249": 1.594, "O216": 1.633, "O246": 1.675}, "bond_angles_degrees": [103.1, 104.2, 106.4, 107.8, 114.1, 119.8], "iao_charge": 1.79, "iao_charge_in_the_clean_stack": 1.71}, {"atom": "Ga169", "bonds_angstrom": {"O172": 1.801, "O171": 1.852, "N8": 1.967, "O251": 2.261}, "bond_angles_degrees": [75.1, 89.9, 101.3, 113.0, 119.8, 147.2], "iao_charge": 1.19, "iao_charge_in_the_clean_stack": 1.15}, {"atom": "O170", "bonds_angstrom": {"Si209": 1.637, "Si206": 1.697}, "bond_angles_degrees": [116.1], "iao_charge": -0.84, "iao_charge_in_the_clean_stack": -0.88}], "distances_across_the_defect_angstrom": {"Al51–Ga57": 3.39, "Al56–Ga57": 3.4, "Al51–Al56": 3.49, "Al51–Ga24": 3.57, "Ga57–Ga24": 3.77, "Al56–Ga24": 3.78}, "new_bonds_angstrom": {"N6–Al51": 2.07, "Ga169–O251": 2.26, "O170–Si206": 1.7, "Si179–O246": 1.67}, "broken_bonds_angstrom": {"N6–Si179": 3.67, "Ga169–O170": 2.34, "Si206–O246": 2.75}, "largest_move_of_a_host_atom_angstrom": {"within 5 Å": 1.31, "beyond": 1.47}, "hirshfeld_spins": {"Ga57": 0.23, "Al56": 0.18, "Al51": 0.09, "N6": 0.06}, "hyperfine_couplings_MHz": [{"atom": "Ga57", "isotope": "Ga-69", "isotropic": 365.6, "principal_values": [311.1, 311.7, 474.0]}, {"atom": "Al56", "isotope": "Al-27", "isotropic": 73.4, "principal_values": [59.1, 59.6, 101.4]}, {"atom": "N6", "isotope": "N-14", "isotropic": 17.9, "principal_values": [14.8, 14.8, 24.2]}, {"atom": "Ga24", "isotope": "Ga-69", "isotropic": -18.6, "principal_values": [-19.7, -19.6, -16.6]}], "localised_orbitals": [{"eV": 0.46, "spin": "up", "filling": 1.0, "share_on_the_near_atoms": 0.83, "largest_shares": {"Ga57": 0.22, "Al56": 0.17, "Al51": 0.07, "N6": 0.07}}, {"eV": 2.09, "spin": "down", "filling": 0.0, "share_on_the_near_atoms": 0.84, "largest_shares": {"Ga57": 0.23, "Al56": 0.16, "Al51": 0.09, "N6": 0.06}}, {"eV": 3.81, "spin": "up", "filling": 0.0, "share_on_the_near_atoms": 0.52, "largest_shares": {"Ga57": 0.13, "Al56": 0.12, "Al51": 0.05, "N38": 0.04}}, {"eV": 4.03, "spin": "up", "filling": 0.0, "share_on_the_near_atoms": 0.46, "largest_shares": {"Al56": 0.12, "Ga57": 0.08, "Al51": 0.04, "N32": 0.04}}], "included_correction_for_periodic_images_eV": 0.53, "near_atoms_angstrom": {"Al51": [-1.89, -0.47, 0.59], "Ga57": [0.52, 1.91, 0.81], "N6": [-1.54, -0.35, -1.45], "Al56": [1.49, -1.35, 0.8], "Ga24": [0.01, 0.01, -2.4], "N66": [-1.68, -0.46, 2.55], "N38": [0.91, -2.98, 0.1], "N42": [3.07, -0.74, 0.05], "N71": [1.33, -1.2, 2.63], "N32": [-0.81, 3.08, 0.09], "N36": [-2.2, -2.32, 0.27], "N34": [2.23, 2.34, 0.07], "N11": [1.41, -1.35, -2.6], "Al84": [0.03, 0.04, 3.25], "N37": [-3.14, 0.87, 0.21], "N12": [0.55, 1.8, -2.7], "N72": [0.51, 1.81, 2.72], "Al22": [-2.96, 0.87, -1.65], "Ga21": [-2.19, -2.18, -1.65], "O246": [-1.29, -1.33, -4.01], "Si206": [1.42, -1.55, -4.38], "O216": [-2.35, 1.02, -4.3], "Si209": [-1.01, -2.97, -4.07], "N8": [2.16, -4.28, -2.49], "Si179": [-2.25, -0.42, -5.05], "O170": [0.49, -2.93, -4.72], "O251": [2.74, -2.45, -4.79], "O164": [-3.63, -1.22, -5.11], "O249": [-1.42, -0.18, -6.39], "Ga169": [2.11, -4.6, -4.43], "O171": [0.55, 5.48, -4.91], "O172": [3.87, -4.69, -4.82]}}, "change of HSE06's formation energy in a cell of twice the area, eV": -0.3, "higher_forms_without_the_electronic_search": {"r²SCAN": [{"eV_higher": 0.8, "net_spin_moment_mu_B": 1, "new_bonds_angstrom": {"Ga157–O217": 2.26}, "broken_bonds_angstrom": {"N12–Ga157": 4.21}}, {"eV_higher": 0.84, "net_spin_moment_mu_B": 1, "new_bonds_angstrom": {"Ga24–O160": 2.07}}, {"eV_higher": 0.9, "net_spin_moment_mu_B": 1, "broken_bonds_angstrom": {"N12–Ga157": 3.68}}]}}, {"charge": "+1", "formation_energy_eV": {"HSE06": 1.02, "HISS": 0.95, "r²SCAN": 1.94}, "in_HSE06": {"net_spin_moment_mu_B": 0, "atoms": [{"atom": "Al51", "bonds_angstrom": {"N37": 1.9, "N36": 1.92, "N66": 2.015, "N6": 2.087}, "bond_angles_degrees": [81.9, 84.5, 98.7, 103.1, 120.2, 171.4], "iao_charge": 0.99, "iao_charge_in_the_clean_stack": 1.06}, {"atom": "Al56", "bonds_angstrom": {"N71": 1.869, "N42": 1.897, "N38": 1.923}, "bond_angles_degrees": [108.8, 109.8, 113.2], "iao_charge": 0.87, "iao_charge_in_the_clean_stack": 1.07}, {"atom": "Ga57", "bonds_angstrom": {"N72": 1.976, "N34": 1.979, "N32": 1.992}, "bond_angles_degrees": [102.2, 106.0, 107.3], "iao_charge": 0.51, "iao_charge_in_the_clean_stack": 0.84}, {"atom": "Ga24", "bonds_angstrom": {"N6": 1.835, "N12": 1.898, "N11": 1.961}, "bond_angles_degrees": [115.2, 122.2, 122.5], "iao_charge": 0.89, "iao_charge_in_the_clean_stack": 0.83}, {"atom": "N6", "bonds_angstrom": {"Ga24": 1.835, "Al22": 1.859, "Ga21": 1.924, "Al51": 2.087}, "bond_angles_degrees": [90.5, 91.6, 112.8, 117.1, 119.2, 119.5], "iao_charge": -0.97, "iao_charge_in_the_clean_stack": -0.93}, {"atom": "Si179", "bonds_angstrom": {"O164": 1.596, "O249": 1.599, "O216": 1.633, "O246": 1.661}, "bond_angles_degrees": [104.1, 105.5, 105.5, 107.4, 114.2, 119.1], "iao_charge": 1.8, "iao_charge_in_the_clean_stack": 1.71}, {"atom": "Si206", "bonds_angstrom": {"O160": 1.581, "O251": 1.65, "O170": 1.707, "N11": 1.788}, "bond_angles_degrees": [86.0, 107.0, 107.5, 108.0, 120.9, 125.3], "iao_charge": 1.71, "iao_charge_in_the_clean_stack": 1.72}, {"atom": "O246", "bonds_angstrom": {"Si209": 1.656, "Si179": 1.661}, "bond_angles_degrees": [129.9], "iao_charge": -0.9, "iao_charge_in_the_clean_stack": -0.9}], "distances_across_the_defect_angstrom": {"Al56–Ga57": 3.0, "Al51–Ga57": 3.11, "Al51–Al56": 3.27, "Al51–Ga24": 3.39, "Ga57–Ga24": 3.44, "Al56–Ga24": 3.53}, "new_bonds_angstrom": {"N6–Al51": 2.09, "Ga169–O251": 2.28, "O170–Si206": 1.71, "Si179–O246": 1.66}, "broken_bonds_angstrom": {"N6–Si179": 3.6, "Si206–O246": 2.72}, "largest_move_of_a_host_atom_angstrom": {"within 5 Å": 1.27, "beyond": 1.44}, "localised_orbitals": [{"eV": 0.57, "spin": "both", "filling": 1.0, "share_on_the_near_atoms": 0.83, "largest_shares": {"Ga57": 0.22, "Al56": 0.15, "N6": 0.08, "Al51": 0.07}}, {"eV": 4.37, "spin": "both", "filling": 0.0, "share_on_the_near_atoms": 0.62, "largest_shares": {"Ga24": 0.13, "Ga57": 0.09, "Al56": 0.09, "Al51": 0.07}}, {"eV": 4.47, "spin": "both", "filling": 0.0, "share_on_the_near_atoms": 0.49, "largest_shares": {"Al56": 0.12, "Ga57": 0.09, "Al51": 0.05, "N32": 0.04}}], "included_correction_for_periodic_images_eV": 0.21, "near_atoms_angstrom": {"Ga57": [0.49, 1.65, 0.75], "Al51": [-1.79, -0.45, 0.56], "Al56": [1.38, -1.21, 0.77], "N6": [-1.59, -0.37, -1.51], "Ga24": [0.04, 0.03, -2.25], "N38": [0.9, -2.95, 0.11], "N66": [-1.69, -0.47, 2.57], "N32": [-0.78, 3.04, 0.11], "N42": [3.08, -0.73, 0.06], "N36": [-2.18, -2.31, 0.27], "N71": [1.33, -1.2, 2.63], "N34": [2.22, 2.34, 0.09], "N11": [1.4, -1.34, -2.58], "N37": [-3.12, 0.87, 0.22], "Al84": [0.03, 0.04, 3.25], "N12": [0.56, 1.81, -2.67], "N72": [0.51, 1.8, 2.72], "Al22": [-2.98, 0.86, -1.66], "Ga21": [-2.2, -2.19, -1.66], "O246": [-1.3, -1.37, -4.06], "Si206": [1.4, -1.55, -4.36], "O216": [-2.35, 1.02, -4.32], "O160": [1.0, -0.16, -4.99], "Si209": [-1.01, -3.0, -4.07], "Si179": [-2.25, -0.44, -5.05], "O170": [0.5, -2.96, -4.71], "O251": [2.73, -2.44, -4.77], "O164": [-3.63, -1.24, -5.12], "O249": [-1.42, -0.19, -6.4]}}, "change of HSE06's formation energy in a cell of twice the area, eV": -0.4, "higher_forms_without_the_electronic_search": {"r²SCAN": [{"eV_higher": 0.52, "net_spin_moment_mu_B": 0, "new_bonds_angstrom": {"Ga24–O160": 2.11}}, {"eV_higher": 0.8, "net_spin_moment_mu_B": 0, "broken_bonds_angstrom": {"N12–Ga157": 3.46}}]}}, {"charge": "0", "formation_energy_eV": {"HSE06": 4.46, "HISS": 4.86, "r²SCAN": 4.75}, "in_HSE06": {"net_spin_moment_mu_B": 1, "atoms": [{"atom": "Al51", "bonds_angstrom": {"N37": 1.902, "N36": 1.945, "N66": 2.044, "N6": 2.062}, "bond_angles_degrees": [83.2, 84.2, 96.6, 103.4, 120.2, 171.7], "iao_charge": 0.96, "iao_charge_in_the_clean_stack": 1.06}, {"atom": "Al56", "bonds_angstrom": {"N42": 1.895, "N71": 1.921, "N38": 1.931}, "bond_angles_degrees": [106.2, 109.4, 110.9], "iao_charge": 0.84, "iao_charge_in_the_clean_stack": 1.07}, {"atom": "Ga57", "bonds_angstrom": {"N32": 1.982, "N72": 1.985, "N34": 2.01}, "bond_angles_degrees": [101.9, 105.0, 108.2], "iao_charge": 0.49, "iao_charge_in_the_clean_stack": 0.84}, {"atom": "Ga24", "bonds_angstrom": {"N6": 1.887, "N12": 1.985, "N11": 2.051}, "bond_angles_degrees": [109.5, 112.0, 120.2], "iao_charge": 0.58, "iao_charge_in_the_clean_stack": 0.83}, {"atom": "N6", "bonds_angstrom": {"Al22": 1.842, "Ga24": 1.887, "Ga21": 1.904, "Al51": 2.062}, "bond_angles_degrees": [91.4, 92.1, 103.6, 113.1, 117.4, 126.3], "iao_charge": -0.97, "iao_charge_in_the_clean_stack": -0.93}, {"atom": "Si179", "bonds_angstrom": {"O164": 1.601, "O249": 1.604, "O216": 1.633, "O246": 1.646}, "bond_angles_degrees": [103.8, 105.0, 107.9, 108.1, 113.8, 117.9], "iao_charge": 1.8, "iao_charge_in_the_clean_stack": 1.71}, {"atom": "Si206", "bonds_angstrom": {"O160": 1.578, "O251": 1.663, "O170": 1.721, "N11": 1.754}, "bond_angles_degrees": [85.5, 106.8, 107.6, 110.5, 120.8, 122.6], "iao_charge": 1.7, "iao_charge_in_the_clean_stack": 1.72}, {"atom": "O246", "bonds_angstrom": {"Si209": 1.642, "Si179": 1.646}, "bond_angles_degrees": [132.3], "iao_charge": -0.9, "iao_charge_in_the_clean_stack": -0.9}], "distances_across_the_defect_angstrom": {"Al56–Ga24": 2.89, "Al51–Ga57": 3.04, "Ga57–Ga24": 3.04, "Al56–Ga57": 3.04, "Al51–Ga24": 3.1, "Al51–Al56": 3.28}, "new_bonds_angstrom": {"N6–Al51": 2.06, "Ga169–O251": 2.28, "O170–Si206": 1.72, "Si179–O246": 1.65}, "broken_bonds_angstrom": {"N6–Si179": 3.6, "Si206–O246": 2.72}, "largest_move_of_a_host_atom_angstrom": {"within 5 Å": 1.26, "beyond": 1.39}, "hirshfeld_spins": {"Ga24": 0.21, "Ga57": 0.15, "Al51": 0.09, "Al56": 0.08}, "hyperfine_couplings_MHz": [{"atom": "Ga24", "isotope": "Ga-69", "isotropic": 1352.3, "principal_values": [1296.0, 1301.6, 1459.2]}, {"atom": "Ga57", "isotope": "Ga-69", "isotropic": 954.9, "principal_values": [917.8, 920.1, 1026.6]}, {"atom": "Al51", "isotope": "Al-27", "isotropic": 107.1, "principal_values": [98.2, 98.7, 124.3]}, {"atom": "Al56", "isotope": "Al-27", "isotropic": 47.0, "principal_values": [36.9, 40.9, 63.1]}], "localised_orbitals": [{"eV": 0.58, "spin": "up", "filling": 1.0, "share_on_the_near_atoms": 0.8, "largest_shares": {"N6": 0.16, "Ga57": 0.13, "Al56": 0.11, "Ga24": 0.09}}, {"eV": 0.9, "spin": "down", "filling": 1.0, "share_on_the_near_atoms": 0.82, "largest_shares": {"Ga57": 0.16, "Al56": 0.14, "N6": 0.13, "Ga24": 0.09}}, {"eV": 2.94, "spin": "up", "filling": 1.0, "share_on_the_near_atoms": 0.85, "largest_shares": {"Ga24": 0.2, "Ga57": 0.16, "Al51": 0.09, "Al56": 0.09}}, {"eV": 4.36, "spin": "down", "filling": 0.0, "share_on_the_near_atoms": 0.78, "largest_shares": {"Ga24": 0.2, "Ga57": 0.14, "Al56": 0.08, "Al51": 0.08}}, {"eV": 4.76, "spin": "up", "filling": 0.0, "share_on_the_near_atoms": 0.42, "largest_shares": {"Al56": 0.09, "Al51": 0.06, "Ga57": 0.05, "Ga24": 0.05}}, {"eV": 4.83, "spin": "down", "filling": 0.0, "share_on_the_near_atoms": 0.44, "largest_shares": {"Al56": 0.1, "Ga57": 0.07, "Al51": 0.06, "Ga24": 0.04}}], "included_correction_for_periodic_images_eV": -0.03, "near_atoms_angstrom": {"Ga24": [0.24, 0.0, -1.74], "Ga57": [0.39, 1.68, 0.78], "Al51": [-1.8, -0.4, 0.56], "Al56": [1.38, -1.19, 0.63], "N6": [-1.59, -0.36, -1.49], "N71": [1.31, -1.18, 2.55], "N38": [0.91, -2.99, 0.1], "N66": [-1.72, -0.47, 2.6], "N36": [-2.17, -2.29, 0.29], "N12": [0.55, 1.76, -2.59], "N34": [2.18, 2.33, 0.12], "N32": [-0.82, 3.1, 0.12], "Al84": [0.02, 0.05, 3.22], "N42": [3.13, -0.75, 0.06], "N37": [-3.16, 0.89, 0.22], "N11": [1.46, -1.41, -2.61], "N72": [0.5, 1.83, 2.76], "Ga21": [-2.16, -2.17, -1.66], "Al22": [-2.97, 0.85, -1.66], "O246": [-1.31, -1.41, -4.07], "Si206": [1.39, -1.58, -4.36], "O216": [-2.36, 1.01, -4.33], "O160": [1.01, -0.21, -5.04], "Si209": [-1.01, -3.03, -4.07], "Si179": [-2.24, -0.46, -5.04], "O170": [0.51, -3.01, -4.71], "O251": [2.73, -2.46, -4.81], "O164": [-3.62, -1.25, -5.13], "O249": [-1.43, -0.19, -6.39]}}, "change of HSE06's formation energy in a cell of twice the area, eV": -0.36, "higher_forms_without_the_electronic_search": {"HSE06": [{"eV_higher": 0.3, "net_spin_moment_mu_B": 1}], "r²SCAN": [{"eV_higher": 0.17, "net_spin_moment_mu_B": 1}]}}, {"charge": "−1", "formation_energy_eV": {"HSE06": 8.12, "HISS": 9.15, "r²SCAN": 7.72}, "in_HSE06": {"net_spin_moment_mu_B": 0, "atoms": [{"atom": "Al51", "bonds_angstrom": {"N37": 1.9, "N36": 1.912, "N66": 2.046, "Ga24": 2.815}, "bond_angles_degrees": [92.1, 94.2, 102.5, 105.7, 109.8, 149.4], "iao_charge": 0.81, "iao_charge_in_the_clean_stack": 1.06}, {"atom": "Al56", "bonds_angstrom": {"N71": 1.892, "N42": 1.894, "N38": 1.953}, "bond_angles_degrees": [106.7, 107.5, 112.4], "iao_charge": 0.87, "iao_charge_in_the_clean_stack": 1.07}, {"atom": "Ga57", "bonds_angstrom": {"N34": 1.977, "N72": 2.0, "N32": 2.037}, "bond_angles_degrees": [100.2, 104.6, 108.1], "iao_charge": 0.47, "iao_charge_in_the_clean_stack": 0.84}, {"atom": "Ga24", "bonds_angstrom": {"N12": 2.041, "N6": 2.073, "N11": 2.082, "Al51": 2.815}, "bond_angles_degrees": [89.0, 100.1, 107.9, 110.3, 121.4, 126.4], "iao_charge": 0.36, "iao_charge_in_the_clean_stack": 0.83}], "distances_across_the_defect_angstrom": {"Al51–Ga24": 2.82, "Al56–Ga57": 2.87, "Al51–Ga57": 3.01, "Al51–Al56": 3.09, "Ga57–Ga24": 3.27, "Al56–Ga24": 3.32}, "new_bonds_angstrom": {"Ga24–Al51": 2.82}, "largest_move_of_a_host_atom_angstrom": {"within 5 Å": 0.28, "beyond": 0.26}, "localised_orbitals": [{"eV": 0.39, "spin": "both", "filling": 1.0, "share_on_the_near_atoms": 0.71, "largest_shares": {"Al51": 0.1, "Ga57": 0.1, "Ga24": 0.1, "Al56": 0.08}}, {"eV": 2.85, "spin": "both", "filling": 1.0, "share_on_the_near_atoms": 0.83, "largest_shares": {"Ga24": 0.22, "Ga57": 0.14, "Al51": 0.08, "Al56": 0.08}}, {"eV": 4.9, "spin": "both", "filling": 0.0, "share_on_the_near_atoms": 0.56, "largest_shares": {"Al56": 0.12, "Al51": 0.1, "Ga57": 0.09, "Ga24": 0.05}}, {"eV": 5.15, "spin": "both", "filling": 0.0, "share_on_the_near_atoms": 0.52, "largest_shares": {"Al51": 0.1, "Al56": 0.09, "Ga57": 0.08, "Ga24": 0.05}}], "included_correction_for_periodic_images_eV": 0.09, "near_atoms_angstrom": {"Al51": [-1.63, -0.44, 0.48], "Ga57": [0.54, 1.61, 0.81], "Al56": [1.36, -1.14, 0.76], "Ga24": [-0.24, -0.01, -1.92], "N66": [-1.65, -0.48, 2.53], "N38": [0.9, -2.92, 0.1], "N36": [-2.14, -2.23, 0.03], "N32": [-0.76, 3.01, 0.12], "N37": [-3.02, 0.76, -0.03], "N11": [1.3, -1.28, -2.53], "N42": [3.07, 0.06], "N12": [0.49, 1.77, -2.6], "Al84": [0.07, 0.05, 3.21], "N71": [1.36, -1.22, 2.65], "N34": [2.24, 2.34, 0.12], "N72": [0.53, 1.83, 2.8], "N6": [-1.97, -0.43, -2.97]}}, "change of HSE06's formation energy in a cell of twice the area, eV": 0.02, "higher_forms_without_the_electronic_search": {"r²SCAN": [{"eV_higher": 0.3, "net_spin_moment_mu_B": 0, "new_bonds_angstrom": {"N6–Al51": 2.09, "Ga24–Al56": 2.65, "Al51–Ga57": 2.8, "Ga169–O251": 2.28, "O170–Si206": 1.73, "Si179–O246": 1.64}, "broken_bonds_angstrom": {"N6–Si179": 3.58, "Si206–O246": 2.73}}]}}], "HSE06's levels beyond that range, without the electronic search, eV": {"−1/−2": 4.35}, "charges_tried_and_not_held": {"r²SCAN": {"−3": "the charge or a change of bonds went elsewhere in the stack", "−4": "the charge or a change of bonds went elsewhere in the stack"}}, "agreement_of_the_functionals": {"formation_energies_of_one_sign": "3 of 5"}, "run_times": ["r²SCAN relaxation in our DFT code, 23 runs (265 to 266 atoms): 43 to 885 s each on 16 vCPUs (AMD EPYC, Intel Xeon, Intel Xeon 6975P-C).", "search of the defect's forms with the learned potential PET-MAD, 2 runs (265 atoms): 285 to 412 s each on 16 vCPUs (AMD EPYC).", "r²SCAN single point with a search for lower states in our DFT code (266 atoms): 146 s on 16 vCPUs (AMD EPYC).", "r²SCAN rough single points on the proposed forms in our DFT code, 8 runs (265 atoms): 119 to 242 s each on 16 vCPUs (AMD EPYC 9755, Intel Xeon 6975P-C).", "relaxations with a learned potential, and not DFT, 12 runs (265 atoms): 4 to 18 s each on one shared H100.", "r²SCAN relaxation in our DFT code, 32 runs (265 to 266 atoms): 12 to 33 s each on one H100.", "r²SCAN single point with a search for lower states in our DFT code, 6 runs (265 atoms): 15 to 27 s each on one H100.", "HSE06 relaxation in our DFT code, 13 runs (265 to 531 atoms): 16 to 91 s each on one H100.", "HSE06 single point with a search for lower states in our DFT code (266 atoms): 35 s on one H200.", "HSE06 single point with a search for lower states in our DFT code, 12 runs (265 atoms): 37 to 67 s each on one H100.", "HISS single point with a search for lower states in our DFT code, 6 runs (265 to 266 atoms): 52 to 81 s each on one H100.", "TASK single point with a search for lower states in our DFT code, 5 runs (265 atoms): 13 to 25 s each on one H100.", "TASK single point with a search for lower states in our DFT code (266 atoms): 122 s on 16 vCPUs (AMD EPYC).", "HSE06 relaxation in our DFT code (532 atoms): 41 s on one H200."]}